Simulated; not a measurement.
{"formula": "FeTi(PO4)2", "space_group": "P1", "property": "band gap", "method": {"name": "HSE06, without phonons or spin–orbit coupling", "program": "dft", "known_error": "In our tests on 44 magnetic insulators of 3d metals, HSE06 missed the measured gap, mostly an edge of absorption, by 0.7 eV on average, and was usually too wide."}, "notes": ["Whether the gap is direct is judged in the zone of the magnetic cell, which is twice as large as the crystal's primitive cell and folds its bands.", "HSE06 can hold up moments and open a false gap in a compound that is really a metal, as many with one d electron or a mixed valence are.", "The remaining notes are on the crystal's structure and ground state.", "r²SCAN+U can choose the wrong magnetic order, or give one to a crystal that really has none.", "With a U, an order of the d orbitals can distort a crystal far more than it really does."], "caution": "The crystal's structure or ground state is in some doubt; see the notes after the results.", "structure": {"cell": {"a": 8.417, "b": 8.503, "c": 8.504, "alpha": 60.89, "beta": 61.22, "gamma": 61.18}, "sites": [["Fe", "1a", 0, 0, 0], ["Fe", "1a", 0.1384, 0.1376, 0.141], ["Fe", "1a", 0.4967, 0.4968, 0.497], ["Ti", "1a", 0.3497, 0.3487, 0.3492], ["Ti", "1a", 0.6394, 0.6409, 0.6428], ["Ti", "1a", 0.8539, 0.8535, 0.8535], ["P", "1a", 0.0409, 0.7401, 0.459], ["P", "1a", 0.2412, 0.5411, 0.9489], ["P", "1a", 0.455, 0.04, 0.7404], ["P", "1a", 0.5419, 0.9485, 0.2426], ["P", "1a", 0.7401, 0.456, 0.0422], ["P", "1a", 0.9451, 0.2434, 0.5411], ["O", "1a", 0.0373, 0.8978, 0.2709], ["O", "1a", 0.0811, 0.7373, 0.941], ["O", "1a", 0.1118, 0.309, 0.4912], ["O", "1a", 0.1818, 0.3898, 0.9739], ["O", "1a", 0.239, 0.5818, 0.4427], ["O", "1a", 0.2631, 0.0394, 0.8955], ["O", "1a", 0.3059, 0.4916, 0.1149], ["O", "1a", 0.3911, 0.9713, 0.1819], ["O", "1a", 0.4021, 0.5736, 0.7535], ["O", "1a", 0.4405, 0.2347, 0.5798], ["O", "1a", 0.4893, 0.1152, 0.3063], ["O", "1a", 0.5188, 0.8849, 0.6592], ["O", "1a", 0.5711, 0.7548, 0.4057], ["O", "1a", 0.5798, 0.4393, 0.2375], ["O", "1a", 0.6157, 0.9985, 0.8077], ["O", "1a", 0.658, 0.5162, 0.8872], ["O", "1a", 0.7393, 0.9426, 0.0831], ["O", "1a", 0.7481, 0.4047, 0.5715], ["O", "1a", 0.8031, 0.6196, 0.999], ["O", "1a", 0.8872, 0.6544, 0.5219], ["O", "1a", 0.8969, 0.2665, 0.0446], ["O", "1a", 0.9399, 0.0824, 0.7365], ["O", "1a", 0.9692, 0.185, 0.3904], ["O", "1a", 0.9976, 0.8044, 0.6209]], "relaxed_in": "r²SCAN+U (U = 2.5 eV on Fe and 1.4 eV on Ti)", "starting_structure": "a calculated one from the Materials Project"}, "values": {"band_gap_eV": 0.98, "gap_type": "direct", "least_direct_gap_eV": 0.98, "sizes_of_the_largest_moments_within_atomic_spheres_μB": {"Fe": 3.56}}, "ground_state": {"method": "r²SCAN+U", "program": "dft", "energy_above_hull_meV_per_atom": 19, "band_gap_eV": 0.51, "magnetic_order": "antiferromagnetic"}, "notes_on_the_results": {"notes": ["The remaining notes are on the crystal's structure and ground state.", "The crystal's structure is within 0.1 Å of space group R3.", "The crystal's relaxation began in space group R3 with 36 atoms in the primitive cell, and didn't keep that symmetry."]}, "run_times": {"this_property": ["HSE06 single point with band energies, 2 runs (72 atoms, 6 k-points, bands at 7 k-points, spin-polarised): 4.8 to 5.3 min each on 32 vCPUs (AMD EPYC).", "PBEsol+U single point, 2 runs (72 atoms, 4 k-points, spin-polarised): 13 to 28 s each on 16 vCPUs (AMD EPYC).", "PBEsol+U search for the lowest filling of the orbitals (72 atoms, 4 k-points, spin-polarised, light settings): 5.7 min on 16 vCPUs (AMD EPYC).", "Together these used 7.1 vCPU-hours."]}}